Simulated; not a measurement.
{"formula": "CsRbSeO3", "space_group": "P-3m1", "property": "refractive index and optical absorption", "method": {"name": "r²SCAN by independent particles, moved to HSE06's gap, without excitons, local fields, phonons or spin–orbit coupling", "program": "dft", "known_error": "In our tests on 54 crystals with direct gaps over 1.2 eV, it missed the refractive index measured below the gap by 3% on average, while Abbe numbers were about a quarter too high, and absorption near the edge was often only half the measured."}, "notes": ["Coordinates of k are in the reciprocal axes of the conventional cell.", "The remaining notes are on the crystal's structure and ground state.", "The gap in r²SCAN is typically 20 to 30% too narrow, by our tests."], "values": {"refractive_index_at_long_wavelengths": 1.67, "electronic_permittivity": 2.79, "refractive_index_at_589_nm": 1.69, "refractive_index_at_589_nm_by_polarisation": {"across c": 1.72, "along c": 1.63}, "birefringence_at_long_wavelengths": 0.082, "birefringence_at_589_nm": 0.088, "abbe_number": 42, "onset_of_direct_absorption_at_1_per_μm_eV": 5.75, "onset_above_band_gap_eV": 0.19, "onset_of_direct_absorption_at_10_per_μm_eV": 5.76, "direct_absorption_at_589_nm_per_μm": 0, "efficiency_of_an_ideal_solar_cell_0.5_μm_thick_by_direct_absorption_percent": 0.0}, "structure": {"cell": {"a": 6.433, "c": 7.61}, "sites": [["Cs", "2d", "1/3", "2/3", 0.156], ["Rb", "1a", 0, 0, 0], ["Rb", "1b", 0, 0, 0.5], ["Se", "2d", "1/3", "2/3", 0.6721], ["O", "6i", 0.1952, 0.8048, 0.7662]], "relaxed_in": "r²SCAN", "starting_structure": "a calculated one from the Open Quantum Materials Database"}, "ground_state": {"method": "r²SCAN", "program": "dft", "energy_above_hull_meV_per_atom": 0, "magnetic_order": "none"}, "notes_on_the_results": {"notes": ["Every transition is moved up by 0.92 eV, which makes the least direct gap 5.75 eV, as in HSE06. The band gap in HSE06 is 5.56 eV, and without phonons nothing is absorbed between the two.", "The transition across r²SCAN's least direct gap, at a point near k = (0.37, 0.22, 0.36), is weak: its Kane energy 2|p|²/m is 0.25 eV, as a mean over polarisations (0.37 across c and 0.00 along c). The first transition at that point whose mean Kane energy is 1 eV or more lies 1.87 eV higher. But absorption is strong just above that gap, so the transition across the least direct gap doesn't describe the edge.", "Up to 13 eV, the mean ε₂, smoothed by 0.1 eV, has 5 peaks, of which the lowest in energy and the most prominent are 1.7 at 6.4 eV, 2.4 at 7.6 eV, 2.3 at 8.3 eV and 3.2 at 10.4 eV.", "The onsets share the error of HSE06's gap. In our tests on crystals other than halides to which it gave 4 to 6 eV, HSE06 missed 14 measured band gaps by 0.4 eV on average, nearly always too narrow, and 28 edges of absorption by as much, either way.", "The remaining notes are on the crystal's structure and ground state.", "The crystal's relaxation began in space group P321 with 12 atoms in the primitive cell, and ended within 0.03 Å of the higher symmetry of space group P-3m1."]}, "run_times": {"this_property": ["HSE06 single point with band energies (12 atoms, 18 k-points, bands at 5 k-points): 12 s on 16 vCPUs (AMD EPYC).", "r²SCAN single point with independent-particle optics (12 atoms, 100 k-points, 104 bands, k·p interpolation between the k-points): 30 s on 4 vCPUs (AMD EPYC).", "r²SCAN single point with independent-particle optics (12 atoms, 100 k-points, 1 k-point for the optics, 30 empty bands): 15 s on 4 vCPUs (Intel Xeon).", "Together these used 6.2 vCPU-minutes."]}}